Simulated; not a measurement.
{"formula": "LaCuSi", "space_group": "P6_3/mmc", "property": "pair of antisites", "of": {"defect": "Cu and Si on each other's sites", "charge": 0}, "method": {"name": "r²SCAN supercell, relaxed in a fixed cell", "program": "our DFT code", "known_error": "It wasn't checked against measurement; in our tests larger cells changed it by up to 0.52 eV, and may change it by more where the two atoms aren't neighbours or leave their sites."}, "notes": ["Two nearby atoms of unlike elements, from among Cu, La and Si, were exchanged in a supercell of 48 atoms that repeats every 11.1 Å, and all atoms were relaxed in the fixed cell."], "structure": {"cell": {"a": 4.215, "c": 8.391}, "sites": [["La", "2a", 0, 0, 0], ["Cu", "2c", "1/3", "2/3", 0.25], ["Si", "2d", "1/3", "2/3", 0.75]], "relaxed_in": "r²SCAN", "starting_structure": "a measured one from the Crystallography Open Database"}, "values": {"energy_to_exchange_two_nearby_atoms_eV": 0.79}, "ground_state": {"method": "r²SCAN", "program": "our DFT code", "energy_above_hull_meV_per_atom": 0, "magnetic_order": "none"}, "notes_on_the_results": {"notes": ["The cheapest pair that stays exchanged is Cu–Si (2.43 Å), whose exchange takes 0.79 eV.", "The mean distance to the atoms that were nearest to each site goes from 2.43 to 2.43 Å with Si on Cu's site (2 Si and 1 Cu) and from 2.43 to 2.49 Å with Cu on Si's site (1 Si and 2 Cu).", "A learned potential (PET-OMat) gave DFT its first guesses, and found no other low minimum by pushing the atoms around this pair, leaving aside any in which it goes back. Also relaxed: Cu–La (5.30 Å) from a pushed guess, 4.13 eV higher; Cu–La (5.30 Å) from its first guess, 4.25 eV higher; La–Si (5.30 Å) from a pushed guess, 5.12 eV higher; La–Si (5.30 Å) from its first guess, 5.34 eV higher. Part of that comparison is only on the relaxation's coarser k-points. Cu–La (3.21 Å) and La–Si (3.21 Å) don't count, since on relaxing one of the two atoms goes back to its own site.", "The remaining notes are on the crystal's structure and ground state.", "An estimate puts this formula's other structure higher. It rests on a stored DFT result in VASP's r²SCAN, shifted by a fit to the scale of our DFT code's r²SCAN. Only the shift depends on a structure that a learned potential relaxed."]}, "run_times": {"this_property": ["The learned potential PET-OMat, relaxations of a supercell with an antisite pair, 2 runs (48 atoms): 25 s (3 defect positions) and 57 s (2 defect positions) on 16 vCPUs (Intel Xeon).", "Our DFT code, r²SCAN relaxation in a fixed cell, 9 runs (48 atoms, 16 k-points): from 32 s (5 steps) to 2.4 min (17 steps) on 16 vCPUs (AMD EPYC), summing to 11 min.", "Our DFT code, r²SCAN single point, 17 runs (48 atoms): from 48 s to 4.8 min (both of those: 16 k-points, spin-polarised) on 16 vCPUs, summing to 31 min.", "Our DFT code, r²SCAN single point, 2 runs (6 atoms): 8 s (128 k-points) and 27 s (1,152 k-points) on 4 vCPUs (AMD EPYC).", "Together these used 12 vCPU-hours.", "Its runs, timed or not, include those on the perfect crystal."]}}